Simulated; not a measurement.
{"formula": "Li2Mg3Au2Cd", "space_group": "P-4m2", "property": "Mössbauer parameters", "of": {"nucleus": "197Au"}, "method": {"name": "r²SCAN", "program": "dft", "known_error": "Those of linear gold(I) were 11 to 38% too small, and those of square-planar gold(III) up to 1.9 mm/s off, most of all where the measured one is near zero."}, "notes": ["Spin–orbit coupling is left out, which can move the gradients at and beside Au. In our tests it moved some heavy elements' by next to nothing, and Bi's in Bi₂Se₃ by over half.", "The line was fitted to shifts from −1.47 to +2.45 mm/s, so one outside that range may be further off."], "structure": {"cell": {"a": 4.621, "c": 6.55}, "sites": [["Li", "2g", 0, 0.5, 0.2551], ["Mg", "1a", 0, 0, 0], ["Mg", "1b", 0.5, 0.5, 0], ["Mg", "1c", 0.5, 0.5, 0.5], ["Au", "2g", 0, 0.5, 0.7597], ["Cd", "1d", 0, 0, 0.5]], "relaxed_in": "r²SCAN", "starting_structure": "a calculated one from the Open Quantum Materials Database"}, "values": {"sites": {"Au": {"isomer_shift_mm_per_s": null, "quadrupole_splitting_mm_per_s": 0.16, "Vzz_1e21_V_per_m2": 1.45, "asymmetry": 0.64, "Vzz_axis": "at right angles to c"}}}, "ground_state": {"method": "r²SCAN", "program": "dft", "energy_above_hull_meV_per_atom": 0, "magnetic_order": "none"}, "notes_on_the_results": {"notes": ["The parameters are for atoms at rest. Velocities are for the γ ray of 77.3 keV. The splitting has the sign of eQVzz, for the ground level's tabulated quadrupole moment Q of +547 mb (Stone, IAEA, INDC(NDS)-0833, 2021).", "At Au the isomer shift comes out as +4.52 mm/s.", "At Au, a coarser mesh of k-points changes the quadrupole splitting by 0.04 mm/s.", "By Löwdin's projections in the DFT code, Au's d orbitals hold 9.82 electrons, and dxy + dx²−y² − (dxz + dyz)/2 − dz² is 0.00, with z along the axis of Vzz. These counts move charge from anions to cations, so they compare only between sites with like neighbours, and to about 0.03 electron. A positive imbalance makes Vzz more positive, but uneven p orbitals, which aren't counted, often outweigh it.", "The isomer shift is against a source in Pt, from the density at the nucleus by a straight line that is fitted to the measured shifts of 12 sites. It misses those by nearly a fifth of their range, so the shift isn't given as a value."]}, "run_times": {"this_property": ["r²SCAN single point with electric field gradients (8 atoms, 2,916 k-points): 63 s on 4 vCPUs (Intel Xeon).", "r²SCAN single point with electric field gradients on a coarser k-mesh as a check (8 atoms, 1,372 k-points): 62 s on 4 vCPUs (Intel Xeon).", "r²SCAN single point (8 atoms, 640 k-points): 18 s on 4 vCPUs (Intel Xeon).", "Together these used 9.5 vCPU-minutes."]}}